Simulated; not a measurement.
{"formula": "Co5Ga4Ge", "space_group": "P4/mmm", "property": "plasma frequency and Fermi velocity", "method": {"name": "r²SCAN", "program": "The DFT code and BoltzTraP2 26.3.1", "known_error": "In our tests on 28 metals, its plasma frequencies missed the measured ones by 13% in the median and were mostly too high, most of all in the magnets Fe and FeSn, at 1.7 and 2.6 times the measured."}, "notes": ["BoltzTraP2 interpolated the bands from 1143 irreducible k-points. The sums over the Fermi surface are at 300 K, without spin–orbit coupling. The plasma frequency is Drude's, unscreened. All electrons are taken to have one mean free path λ, which isn't calculated. Correlations that make electrons heavier are left out.", "These are the figures of the magnetic order that is given, and can change much with that order.", "The remaining notes are on the crystal's structure and ground state.", "r²SCAN puts the magnetic metals Cr, Fe and Co too low in energy beside many of their compounds, so one that has been made can seem unstable, most of all where that element is among its competing phases.", "r²SCAN can give a metal moments that are too large, or that the real one lacks, and can choose the wrong order."], "caution": "The crystal's structure or ground state is in some doubt; see the notes after the results.", "values": {"plasma_frequency_eV": 4.3, "rms_fermi_velocity_1e5_m_per_s": 4.93, "resistivity_times_mean_free_path_1e-16_ohm_m2": 13.8, "lowest_plasma_frequency_eV": 2.8, "highest_plasma_frequency_eV": 4.88, "resistivity_times_mean_free_path_along_best_axis_1e-16_ohm_m2": 10.7, "resistivity_times_mean_free_path_along_worst_axis_1e-16_ohm_m2": 33.1, "spin_polarisation_of_current_percent": 13}, "structure": {"cell": {"a": 2.876, "c": 14.172}, "sites": [["Co", "1a", 0, 0, 0], ["Co", "2g", 0, 0, 0.1983], ["Co", "2g", 0, 0, 0.4014], ["Ga", "2h", 0.5, 0.5, 0.0991], ["Ga", "2h", 0.5, 0.5, 0.2974], ["Ge", "1d", 0.5, 0.5, 0.5]], "relaxed_in": "r²SCAN", "starting_structure": "a calculated one from the Alexandria database"}, "ground_state": {"method": "r²SCAN", "program": "dft", "energy_above_hull_meV_per_atom": 42, "magnetic_order": "ferrimagnetic", "kind_of_order_is_decided_in_this_method": false}, "notes_on_the_results": {"notes": ["The plasma frequency is 4.88 eV in the ab plane and 2.80 along c, with a root mean square of 4.30.", "The resistivity times λ is 10.7 × 10⁻¹⁶ Ω m² in the ab plane and 33.1 along c, with a harmonic mean of 13.8.", "The mean plasma frequency is 3.24 eV for the majority spin and 2.83 eV for the minority spin, which add in squares. In these sums the two spins have 0.19 and 0.16 states per eV and atom, with root-mean-square velocities of 5.03 and 4.81 × 10⁵ m/s. With one relaxation time, the current's spin polarisation is 13%, in favour of the majority spin.", "The remaining notes are on the crystal's structure and ground state.", "The magnetic order is undecided, since the lowest states are too close to rank with confidence."]}, "run_times": {"this_property": ["r²SCAN single point with band energies, 8 runs (10 atoms, 784 k-points, spin-polarised): from 16 s (bands at 84 k-points) to 37 s (bands at 572 k-points) on 16 vCPUs, summing to 3.2 min.", "BoltzTraP2, band interpolation and Boltzmann transport, 4 runs (10 atoms, 18 bands): from 9 s (84 irreducible k-points) to 17 s (1,143 irreducible k-points) on 4 vCPUs (AMD EPYC), summing to 45 s.", "Together these used 54 vCPU-minutes."]}}